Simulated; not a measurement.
{"material": "amorphous SiO₂/largely crystalline HfO₂ with an oxide layer of 75% Al and 25% Ga", "family": "dipole layers between amorphous silica and largely crystalline hafnia", "design": {"dopant": "Ga", "codopant": "Al", "share": 75}, "added_cations_1e14_per_cm2": {"Al": 5.44, "Ga": 1.81}, "method": "Learned potentials made this structure. NEP89 quenched the two films, and PET-MAD relaxed them, and then, with every mass set to 25 u, melted the middle of the stack at 5000 K, held it at 3200 K for 4.5 ps, cooled it to 1400 K in 9 ps and then to 100 K, and relaxed it. r²SCAN at 500 eV (PAW, Γ point, dipole correction) then relaxed it for up to 12 steps, towards 0.12 eV/Å. Atoms tagged 0 stayed where the potentials put them, and those tagged 2 moved as one body. The undoped stacks' and crystalline oxides' values were calculated beforehand in the DFT code, with the same PAW files. A threshold shift is the vacuum step of a blank, which is the same stack with a layer of HfO₂, less this stack's.", "check_against_measurements": "This method missed its check: for six elements, differences between mean shifts were 0.32 V off, where 0.25 was allowed and predicting no change gives 0.44. That supports a large change's direction, and not its size. The other quantities are unchecked. Measured with Al alone, in other stacks: +40 mV for each 10¹⁴/cm² (Suarez-Segovia et al., IEEE Electron Device Letters), and +0.12 V for 0.56 nm of its oxide (Zheng et al., IEEE Transactions on Electron Devices, 2022). No measured shift was compared for Ga.", "limits": "There is no silicon channel, gate metal or fixed charge, and the layer was put at the interface by hand. The potentials have no explicit long-range electrostatics. PET-MAD's energies favour large dipoles more than r²SCAN's do, so it probably exaggerates differences between layers. The slab's free faces can set its gap. The melt's height is fixed by an assumed volume for each oxide, which the added thickness mostly repeats.", "note": "This is one small glass. Its step scatters from glass to glass by 0.6 to 1.2 V, depending on the layer, so only the mean of many is a prediction. A state's shares are as the DFT code divides it among the atoms, and another division would give other shares.", "zero_of_the_shifts": "The blank only adds HfO₂ to HfO₂, which should shift nothing, yet its vacuum step lies 0.26 ± 0.05 V from that of the stack with no layer, for an unknown cause. So the zero of these shifts is unsure by about that much, and those from the blank were mostly more negative than the measured ones.", "threshold_shift_of_all_cells_V": {"mean": 0.193, "standard_error": 0.076, "cells": 128, "mean_from_the_stack_with_no_layer": 0.458}, "r2SCAN": {"vacuum_step_hafnia_less_silica_eV": -1.395, "slab_gap_eV": 4.071, "highest_filled_state_shares": {"O": 0.94, "Si": 0.01, "Hf": 0.01, "Al": 0.02, "Ga": 0.02}, "lowest_empty_state_shares": {"O": 0.39, "Si": 0.0, "Hf": 0.6, "Al": 0.01, "Ga": 0.0}, "threshold_shift_V": -0.227, "largest_force_left_eV_per_angstrom": 0.058, "dopants": {"Al": {"effective_coordination_number": 4.19, "oxygen_bond_angstrom": 1.802, "share_of_its_oxygens_on_Si": 0.17, "share_of_its_oxygens_on_Hf": 0.79}, "Ga": {"effective_coordination_number": 3.43, "oxygen_bond_angstrom": 1.797, "share_of_its_oxygens_on_Si": 0.43, "share_of_its_oxygens_on_Hf": 0.43}}, "Si_O_Si_bridges": 42, "oxygens_on_one_Si": 11, "O_O_bonds": 0}, "structure_from_the_learned_potentials": {"cell_angstrom": [10.5, 10.5, 28.0], "elements": "O Si O Si O O O Si Si Si Si O O O O O O O Si O O O O O O O O Si Si O O O Si Si Si Si O O O O O Si O Si Si O O Si O O O Si Si Si O O Si O O O O O O O O O O Si Si O O Si O O O O Hf O Hf O Hf O O O O O O O Hf O O O O Hf O Hf Hf Hf Hf Hf O O O O O O O O Hf Hf O O O O O O O O Hf Hf O O Hf O Hf O O Hf O Hf O Hf O O Hf O Hf O Hf Hf O Hf O O Al Al O Al O O Al O O O Al O O Ga Al O O O O Ga", "tags": "11100011011101111000110011011101001011001111000111100000000100000100000112211211111112122112122122112222121111211122211212222222211211212212112211111111111111111111", "positions_angstrom": [[6.905, 5.596, 9.387], [10.368, 1.003, 10.75], [5.876, 0.223, 11.406], [8.991, 2.382, 6.177], [5.299, 9.043, 7.076], [9.316, 6.219, 5.091], [4.81, 6.656, 14.334], [6.861, 9.709, 12.181], [4.609, 7.704, 7.659], [2.845, 2.722, 14.366], [5.469, 1.781, 11.032], [10.186, 2.206, 11.795], [9.418, 9.768, 7.438], [7.86, 0.075, 13.177], [5.501, 6.193, 11.463], [3.919, 3.982, 14.222], [4.306, 5.163, 9.371], [3.86, 3.095, 7.964], [1.38, 1.75, 6.536], [6.755, 5.609, 5.083], [3.68, 1.425, 13.893], [4.929, 7.601, 9.248], [10.026, 8.776, 5.09], [5.055, 3.831, 5.824], [6.631, 2.236, 9.919], [9.075, 1.051, 9.705], [8.08, 2.36, 7.531], [5.465, 6.161, 9.877], [10.422, 2.571, 13.39], [10.099, 7.361, 11.734], [10.437, 7.407, 7.288], [5.634, 2.714, 12.327], [5.292, 5.45, 5.757], [2.692, 6.386, 6.108], [2.789, 1.132, 9.328], [8.342, 5.941, 8.717], [6.066, 8.542, 12.942], [9.524, 5.626, 9.758], [0.071, 2.704, 6.449], [8.96, 0.892, 5.472], [2.014, 4.149, 9.638], [9.408, 10.305, 13.592], [1.5, 3.004, 13.529], [9.524, 8.707, 11.124], [9.948, 10.167, 5.94], [8.339, 5.241, 7.276], [8.464, 3.611, 5.258], [7.634, 1.479, 8.868], [7.924, 8.902, 11.181], [10.092, 10.107, 11.887], [1.437, 0.766, 10.328], [4.161, 2.634, 6.442], [5.199, 0.071, 7.591], [8.218, 5.172, 5.657], [0.951, 0.298, 5.938], [2.693, 2.35, 5.77], [10.4, 7.28, 5.658], [2.547, 5.174, 7.201], [3.906, 0.121, 8.569], [10.237, 8.86, 9.681], [8.208, 7.57, 8.557], [5.4, 6.366, 7.124], [3.919, 6.022, 5.074], [6.625, 0.3, 8.298], [1.715, 1.569, 8.099], [3.89, 1.792, 10.418], [4.995, 1.237, 6.465], [9.597, 8.398, 8.288], [3.162, 4.442, 8.529], [3.12, 7.67, 7.002], [1.366, 6.71, 5.256], [9.632, 5.805, 11.4], [6.86, 4.555, 14.231], [1.754, 9.655, 22.922], [1.755, 6.157, 22.926], [7.78, 0.885, 17.243], [4.066, 4.184, 18.846], [1.753, 2.655, 22.923], [6.673, 9.708, 17.625], [5.079, 0.897, 17.529], [4.264, 0.658, 15.658], [10.424, 6.174, 19.099], [2.988, 2.321, 18.797], [4.972, 6.157, 19.314], [7.858, 6.138, 18.606], [4.159, 4.407, 20.913], [10.235, 1.075, 14.085], [9.409, 4.413, 20.912], [2.905, 7.906, 22.498], [2.96, 9.931, 18.838], [0.065, 8.005, 16.996], [9.413, 7.905, 20.913], [2.424, 4.706, 17.899], [2.902, 0.906, 22.495], [6.68, 0.908, 21.109], [1.077, 6.088, 16.894], [0.319, 9.655, 21.393], [5.57, 6.157, 21.397], [4.036, 8.091, 18.83], [9.246, 7.933, 18.71], [9.406, 0.912, 20.91], [1.434, 4.407, 21.108], [9.446, 9.659, 22.861], [9.444, 2.66, 22.862], [8.089, 9.676, 19.124], [9.447, 6.157, 22.868], [9.613, 8.987, 14.428], [8.098, 2.691, 18.952], [1.455, 9.519, 17.512], [9.166, 4.418, 18.634], [6.684, 4.408, 21.107], [2.412, 7.56, 17.848], [0.1, 2.703, 19.274], [8.023, 3.981, 16.776], [4.156, 0.907, 20.912], [7.006, 6.157, 22.926], [4.196, 9.658, 22.87], [5.386, 9.668, 19.292], [6.604, 2.625, 17.416], [8.151, 0.908, 22.494], [2.731, 10.009, 16.091], [4.196, 6.154, 22.866], [8.156, 7.906, 22.497], [1.439, 7.906, 21.107], [2.902, 4.405, 22.497], [7.003, 2.659, 22.924], [6.686, 7.906, 21.108], [5.566, 2.658, 21.396], [7.005, 9.656, 22.923], [9.247, 0.924, 18.773], [5.7, 9.733, 15.626], [5.567, 9.656, 21.398], [0.091, 4.227, 17.168], [0.108, 9.532, 19.222], [0.316, 2.657, 21.394], [9.552, 6.054, 15.633], [8.153, 4.408, 22.496], [1.43, 0.906, 21.106], [1.402, 2.741, 17.629], [0.318, 6.158, 21.397], [5.411, 2.618, 19.272], [6.603, 6.23, 13.07], [4.161, 7.912, 20.916], [4.193, 2.656, 22.865], [6.21, 6.138, 17.974], [8.961, 7.733, 15.531], [0.398, 0.893, 17.436], [8.543, 4.601, 15.185], [2.596, 2.408, 15.95], [5.558, 7.74, 17.453], [4.1, 0.882, 19.069], [7.398, 7.262, 14.721], [0.245, 4.8, 11.892], [5.783, 2.28, 15.482], [3.321, 5.742, 14.069], [9.443, 3.536, 14.152], [8.233, 5.691, 12.138], [5.754, 8.155, 14.804], [5.646, 3.246, 14.004], [2.098, 5.973, 15.286], [2.897, 5.752, 12.399], [8.116, 8.397, 16.983], [5.539, 4.543, 17.478], [1.941, 4.815, 11.308]]}, "structure_after_r2SCAN": {"cell_angstrom": [10.5, 10.5, 28.0], "elements": "O Si O Si O O O Si Si Si Si O O O O O O O Si O O O O O O O O Si Si O O O Si Si Si Si O O O O O Si O Si Si O O Si O O O Si Si Si O O Si O O O O O O O O O O Si Si O O Si O O O O Hf O Hf O Hf O O O O O O O Hf O O O O Hf O Hf Hf Hf Hf Hf O O O O O O O O Hf Hf O O O O O O O O Hf Hf O O Hf O Hf O O Hf O Hf O Hf O O Hf O Hf O Hf Hf O Hf O O Al Al O Al O O Al O O O Al O O Ga Al O O O O Ga", "tags": "11100011011101111000110011011101001011001111000111100000000100000100000112211211111112122112122122112222121111211122211212222222211211212212112211111111111111111111", "positions_angstrom": [[6.902, 5.6, 9.376], [10.346, 0.957, 10.681], [5.876, 0.246, 11.285], [8.991, 2.382, 6.177], [5.299, 9.043, 7.076], [9.316, 6.219, 5.091], [4.765, 6.577, 14.252], [6.813, 9.7, 12.068], [4.609, 7.704, 7.659], [2.76, 2.676, 14.203], [5.447, 1.8, 10.948], [10.131, 2.188, 11.678], [9.418, 9.768, 7.438], [7.803, 0.038, 13.101], [5.445, 6.156, 11.425], [3.835, 3.935, 14.1], [4.302, 5.16, 9.351], [3.86, 3.095, 7.964], [1.38, 1.75, 6.536], [6.755, 5.609, 5.083], [3.549, 1.374, 13.68], [4.922, 7.604, 9.244], [10.026, 8.776, 5.09], [5.055, 3.831, 5.824], [6.615, 2.28, 9.856], [9.047, 0.998, 9.656], [8.08, 2.36, 7.531], [5.454, 6.158, 9.848], [10.35, 2.554, 13.261], [10.029, 7.332, 11.736], [10.437, 7.407, 7.288], [5.597, 2.728, 12.237], [5.292, 5.45, 5.757], [2.692, 6.386, 6.108], [2.774, 1.114, 9.317], [8.342, 5.941, 8.717], [5.93, 8.558, 12.756], [9.542, 5.617, 9.727], [0.071, 2.704, 6.449], [8.96, 0.892, 5.472], [1.993, 4.127, 9.604], [9.358, 10.291, 13.505], [1.418, 3.01, 13.394], [9.499, 8.68, 11.096], [9.948, 10.167, 5.94], [8.339, 5.241, 7.276], [8.464, 3.611, 5.258], [7.624, 1.48, 8.848], [7.902, 8.893, 11.099], [10.055, 10.092, 11.835], [1.421, 0.715, 10.297], [4.161, 2.634, 6.442], [5.199, 0.071, 7.591], [8.218, 5.172, 5.657], [0.951, 0.298, 5.938], [2.693, 2.35, 5.77], [10.4, 7.28, 5.658], [2.547, 5.174, 7.201], [3.906, 0.121, 8.569], [10.259, 8.823, 9.678], [8.208, 7.57, 8.557], [5.4, 6.366, 7.124], [3.919, 6.022, 5.074], [6.625, 0.3, 8.298], [1.715, 1.569, 8.099], [3.86, 1.815, 10.377], [4.995, 1.237, 6.465], [9.597, 8.398, 8.288], [3.162, 4.442, 8.529], [3.12, 7.67, 7.002], [1.366, 6.71, 5.256], [9.61, 5.775, 11.37], [6.776, 4.487, 14.156], [1.51, 9.503, 22.683], [1.511, 6.005, 22.687], [7.584, 0.744, 17.035], [3.849, 4.043, 18.614], [1.508, 2.502, 22.684], [6.466, 9.576, 17.428], [4.862, 0.767, 17.316], [4.082, 0.543, 15.437], [10.213, 6.032, 18.86], [2.763, 2.18, 18.582], [4.747, 6.012, 19.073], [7.638, 5.999, 18.388], [3.915, 4.255, 20.674], [10.182, 1.069, 13.984], [9.164, 4.26, 20.672], [2.661, 7.754, 22.259], [2.741, 9.8, 18.596], [-0.145, 7.892, 16.759], [9.168, 7.753, 20.674], [2.198, 4.566, 17.706], [2.657, 0.753, 22.256], [6.436, 0.756, 20.87], [0.885, 5.955, 16.695], [0.075, 9.503, 21.154], [5.326, 6.004, 21.158], [3.82, 7.949, 18.597], [9.028, 7.796, 18.493], [9.161, 0.759, 20.671], [1.19, 4.255, 20.869], [9.201, 9.507, 22.622], [9.199, 2.507, 22.623], [7.862, 9.535, 18.931], [9.203, 6.005, 22.629], [9.585, 8.968, 14.324], [7.883, 2.54, 18.762], [1.257, 9.399, 17.268], [8.964, 4.267, 18.412], [6.44, 4.256, 20.868], [2.181, 7.44, 17.642], [-0.12, 2.559, 19.031], [7.842, 3.847, 16.613], [3.911, 0.754, 20.673], [6.762, 6.004, 22.686], [3.952, 9.506, 22.631], [5.15, 9.53, 19.062], [6.406, 2.481, 17.238], [7.907, 0.755, 22.255], [2.539, 9.901, 15.851], [3.952, 6.002, 22.627], [7.911, 7.754, 22.258], [1.195, 7.754, 20.868], [2.657, 4.252, 22.258], [6.759, 2.507, 22.685], [6.442, 7.753, 20.869], [5.322, 2.506, 21.157], [6.761, 9.503, 22.684], [9.043, 0.776, 18.538], [5.549, 9.658, 15.434], [5.323, 9.504, 21.158], [-0.109, 4.074, 16.927], [-0.115, 9.398, 18.981], [0.072, 2.505, 21.154], [9.394, 5.962, 15.477], [7.909, 4.255, 22.257], [1.186, 0.754, 20.867], [1.2, 2.599, 17.401], [0.074, 6.006, 21.158], [5.183, 2.473, 19.043], [6.579, 6.134, 12.984], [3.917, 7.76, 20.676], [3.949, 2.504, 22.626], [5.995, 5.999, 17.744], [8.895, 7.685, 15.382], [0.203, 0.756, 17.2], [8.434, 4.491, 15.071], [2.484, 2.305, 15.771], [5.353, 7.608, 17.238], [3.864, 0.742, 18.839], [7.365, 7.304, 14.466], [0.223, 4.777, 11.865], [5.64, 2.158, 15.308], [3.259, 5.706, 13.967], [9.335, 3.489, 13.999], [8.196, 5.594, 12.055], [5.673, 8.119, 14.575], [5.551, 3.203, 13.906], [1.987, 5.884, 15.138], [2.86, 5.788, 12.297], [7.916, 8.274, 16.786], [5.334, 4.4, 17.255], [1.908, 4.797, 11.261]]}, "run_times": ["melt and quench of 2 cells with the learned potential PET-MAD, 64 runs (164 atoms): 2,020 to 6,448 s each on 4 vCPUs (AMD EPYC, Intel Xeon).", "r²SCAN relaxation, 128 runs (164 atoms): 102 to 666 s each on 16 vCPUs (AMD EPYC, Intel Xeon).", "HSE06 single point, 4 runs (164 atoms): 408 to 1,128 s each on 16 vCPUs (AMD EPYC, Intel Xeon)."]}